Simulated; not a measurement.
{"formula": "YAgAuIn", "space_group": "F-43m", "property": "relaxed structure and formation energy", "method": {"name": "r²SCAN", "program": "dft", "known_error": "On alloys and other crystals with few anions or none in our tests, it missed measured formation enthalpies by 0.05 eV per atom and volumes by 1.5% on average. Its competing phases and elements may have used any of our builds. Put on one zero, their energies agreed within 0.13 meV per atom in nine of ten, but about one magnetic run in fifty ended in another state."}, "notes": ["A learned potential took the relaxation's first steps, and DFT finished it. No distortion of lower symmetry was looked for, except any that an order of spins or orbitals brings, so the crystal may be unstable against one.", "The values with spin–orbit coupling rest on a further run, with no atom moved. All the others leave it out.", "The hull is built from a list of measured and predicted phases of these elements, in the same method. Most of those were relaxed by a learned potential and then loosely by DFT, which in a few left the potential's cell as it was.", "In our tests the cohesive energies of 22 transition metals missed by 0.4 eV per atom on average, and a compound carries its elements' errors in proportion.", "The states at the Fermi level are averaged over about 0.1 eV.", "The formation energy is relative to hcp Y (ferromagnetic in r²SCAN, unlike the real metal; the moments lower that metal by about 40 meV per Y atom), fcc Ag, fcc Au and tetragonal In.", "Our list of phases has no other structure of this formula, so none was compared."], "structure": {"cell": {"a": 6.943}, "sites": [["Y", "4a", 0, 0, 0], ["Ag", "4c", 0.25, 0.25, 0.25], ["Au", "4d", 0.75, 0.75, 0.75], ["In", "4b", 0.5, 0.5, 0.5]], "relaxed_in": "r²SCAN", "before_relaxation": {"source": "a calculated one from the Open Quantum Materials Database", "space_group": "F-43m", "cell": {"a": 6.994}, "sites": [["Y", "4a", 0, 0, 0], ["Ag", "4c", 0.25, 0.25, 0.25], ["Au", "4d", 0.75, 0.75, 0.75], ["In", "4b", 0.5, 0.5, 0.5]]}}, "values": {"formation_energy_eV_per_atom": -0.605, "energy_above_hull_meV_per_atom": 46, "cohesive_energy_eV_per_atom": 3.81, "band_gap_eV": 0.0, "states_at_fermi_level_per_eV_per_atom": 0.34, "unenhanced_sommerfeld_coefficient_mJ_per_K2_per_mol_of_atoms": 0.8, "density_g_per_cm3": 10.09, "volume_Å3_per_atom": 20.92, "magnetic_order": "none", "formation_energy_with_spin_orbit_eV_per_atom": -0.613, "band_gap_with_spin_orbit_eV": 0.0, "states_at_fermi_level_with_spin_orbit_per_eV_per_atom": 0.35, "dimensions_of_bonding": 3, "is_polar": false, "nearest_neighbours_Å": {"Ag–In": 3.01, "Au–In": 3.01, "Y–Ag": 3.01}, "neighbours": {"Y": "4 Ag at 3.01 Å, 4 Au at 3.01 Å and 6 In at 3.47 Å", "Ag": "4 In at 3.01 Å, 4 Y at 3.01 Å and 6 Au at 3.47 Å", "Au": "4 In at 3.01 Å, 4 Y at 3.01 Å and 6 Ag at 3.47 Å", "In": "4 Ag at 3.01 Å, 4 Au at 3.01 Å and 6 Y at 3.47 Å"}, "lowest_mixture_of_other_formulas": [{"formula": "YAuIn", "space_group": "P-62m", "share_of_atoms": 0.75, "formation_energy_eV_per_atom": -0.868, "structure_is_from": "the Materials Project"}, {"formula": "Ag", "share_of_atoms": 0.25}], "energy_above_that_mixture_meV_per_atom": 46}, "notes_on_the_results": {"notes": ["No lower state came from starting with parallel spins."]}, "run_times": {"relaxation_and_ground_state": ["The learned potential PET-MAD, first guess at the structure, which DFT may not use (4 atoms): 11 s on 4 vCPUs (AMD EPYC).", "r²SCAN single point, 4 runs (4 atoms): from 6 s (7×7×7 k-mesh, light settings) to 9 s (5×5×5 k-mesh, spin-polarised) on 4 vCPUs (AMD EPYC), summing to 30 s.", "r²SCAN relaxation, 2 runs (4 atoms, 4 steps): 9 s (432 k-points) and 24 s (14×14×14 k-mesh) on 4 vCPUs (AMD EPYC).", "r²SCAN single point with band energies (4 atoms, 8×8×8 k-mesh, bands at 108 k-points): 13 s on 4 vCPUs (AMD EPYC).", "r²SCAN single point with density of states (4 atoms, 12×12×12 k-mesh): 16 s on 4 vCPUs (AMD EPYC).", "r²SCAN+SOC single point with density of states (4 atoms, 12×12×12 k-mesh): 14 s on 16 vCPUs (AMD EPYC).", "Together these used 11 vCPU-minutes."]}}